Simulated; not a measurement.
{"formula": "Rb2HgBrCl3", "space_group": "Immm", "property": "electric field gradients and quadrupole couplings", "method": {"name": "r²SCAN+rVV10", "program": "dft", "known_error": "These runs use's own PAW data, which differ from the ground state's."}, "notes": ["The gradients are for atoms at rest. Vzz is the tensor's principal value of largest size. A coupling is the size of eQVzz/h, for the isotope's tabulated quadrupole moment Q (Stone, IAEA, INDC(NDS)-0833, 2021). A site's number counts its element's sites in the structure's order.", "Spin–orbit coupling is left out, which can move the gradients at and beside Hg. In our tests it moved some heavy elements' by next to nothing, and Bi's in Bi₂Se₃ by over half.", "We haven't compared a gradient at Hg with measurement, so the known error doesn't cover it.", "The remaining notes are on the crystal's structure and ground state.", "The gap of a halide in r²SCAN+rVV10 is typically 25 to 35% too narrow, by our tests."], "structure": {"cell": {"a": 5.333, "b": 5.46, "c": 16.109}, "sites": [["Rb", "4i", 0, 0, 0.361], ["Hg", "2a", 0, 0, 0], ["Br", "2d", 0.5, 0, 0.5], ["Cl", "2b", 0, 0.5, 0.5], ["Cl", "4i", 0, 0, 0.1629]], "relaxed_in": "r²SCAN+rVV10", "starting_structure": "a calculated one from the Alexandria database"}, "values": {"sites": {"Rb": {"Vzz_1e21_V_per_m2": -1.86, "asymmetry": 0.24, "isotope": "87Rb", "quadrupole_coupling_size_MHz": 6.0, "highest_NQR_line_MHz": 3.03}, "Hg": {"Vzz_1e21_V_per_m2": -8.78, "asymmetry": 0.19, "Vzz_axis": "along c (towards a neighbouring Cl)", "isotope": "201Hg", "quadrupole_coupling_size_MHz": 82.2, "highest_NQR_line_MHz": 41.3}, "Br": {"Vzz_1e21_V_per_m2": 29.5, "asymmetry": 0.12, "isotope": "79Br", "quadrupole_coupling_size_MHz": 220, "highest_NQR_line_MHz": 110}, "Cl1": {"Vzz_1e21_V_per_m2": 13.1, "asymmetry": 0.15, "isotope": "35Cl", "quadrupole_coupling_size_MHz": 25.9, "highest_NQR_line_MHz": 13.0}, "Cl2": {"Vzz_1e21_V_per_m2": 10.5, "asymmetry": 0.02, "isotope": "35Cl", "quadrupole_coupling_size_MHz": 20.7, "highest_NQR_line_MHz": 10.3}}}, "ground_state": {"method": "r²SCAN+rVV10", "program": "dft", "energy_above_hull_meV_per_atom": 51, "magnetic_order": "none"}, "run_times": {"this_property": ["r²SCAN+rVV10 single point with electric field gradients (7 atoms, 147 k-points): 21 s on 4 vCPUs (Intel Xeon)."]}}